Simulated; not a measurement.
{"formula": "Y3ScAg4", "space_group": "P4/mmm", "property": "Bader charges", "method": {"name": "r²SCAN, with Bader's analysis of the density", "program": "our DFT code", "known_error": "In our tests on over 100 crystals, our DFT code's and VASP's mean charges of an element differed by 0.01 e in the median, and by about 0.3 e at most, in perchlorates, where our DFT code's match a calculation with all the electrons."}, "notes": ["Sites are numbered by element in the order of the structure's list, and are given only where an element's atoms differ by 0.05 e or more.", "A Bader charge is not an oxidation state: in a salt it's usually smaller, and in an alloy it also counts how the atoms share the space.", "Our own script averages the atoms' charges, and gives any maximum of the density on a bond between two like atoms of a non-metal or metalloid to those atoms.", "Electrons between the atoms, as in an electride, count as an atom's unless the density has a maximum there."], "values": {"mean_charges_e": {"Y": 1.59, "Sc": 1.53, "Ag": -1.57}, "charges_of_unlike_sites_e": {"Ag1": -1.6, "Ag2": -1.55}, "mean_basin_volumes_Å3": {"Y": 17.1, "Sc": 12.5, "Ag": 29.7}}, "structure": {"cell": {"a": 3.57, "c": 14.327}, "sites": [["Y", "1a", 0, 0, 0], ["Y", "2g", 0, 0, 0.2573], ["Sc", "1b", 0, 0, 0.5], ["Ag", "2h", 0.5, 0.5, 0.128], ["Ag", "2h", 0.5, 0.5, 0.3908]], "relaxed_in": "r²SCAN", "starting_structure": "a calculated one from the Alexandria database"}, "ground_state": {"method": "r²SCAN", "program": "our DFT code", "energy_above_hull_meV_per_atom": 8, "magnetic_order": "none"}, "run_times": {"this_property": ["Our DFT code, r²SCAN single point with Bader charges (8 atoms, 484 k-points): 19 s on 4 vCPUs (AMD EPYC)."]}}